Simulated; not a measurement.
{"formula": "Sr2NiSi3", "space_group": "Pmm2", "property": "optical response and colour of a metal", "method": {"name": "r²SCAN", "program": "dft", "known_error": "In our tests on 21 metals, its reflectance near 633 nm missed the measured one by 4 percentage points in the median, but by 19 to 28 in copper, TiN and AuAl₂, and in an earlier test by 38 in VN."}, "notes": ["The spectrum is that of independent particles, without local fields or spin–orbit coupling. The free electrons' damping isn't calculated, but taken as 0.1 eV. The transitions between bands are smeared by 0.1 eV, and their lifetimes, which would smooth peaks and dips, are left out.", "A reflectance is a flat surface's at normal incidence, and the colour is that of its mirror reflection in daylight. They and ε are means over polarisations. The film is free-standing and has that mean ε, and the sunlight is AM1.5G. The sphere is far smaller than the wavelength, and a value for a range is a mean over photon energy. The dip is the lowest clear local minimum from 390 to 750 nm, and its place is only rough.", "The lowest plasmon is taken as the first energy at which ε₁ rises through zero with an ε₂ under 2, or under 5 if that zero is sharp. The strongest peak of energy loss can lie far higher. Over 8 eV ε₁ often grazes zero, so the plasmon can be many eV wide, and another zero could have counted. Its energy hasn't been tested against measurement."], "structure": {"cell": {"a": 3.946, "b": 4.718, "c": 7.142}, "sites": [["Sr", "1a", 0, 0, 0], ["Sr", "1c", 0.5, 0, 0.4905], ["Ni", "1b", 0, 0.5, 0.3282], ["Si", "1b", 0, 0.5, 0.6458], ["Si", "1d", 0.5, 0.5, 0.1742], ["Si", "1d", 0.5, 0.5, 0.8378]], "relaxed_in": "r²SCAN", "starting_structure": "a calculated one from the Alexandria database"}, "values": {"unscreened_plasma_energy_of_free_electrons_eV": 3.37, "least_unscreened_plasma_energy_over_polarisations_eV": 2.44, "polarisation_of_plasmon_and_onset": "along a", "lowest_plasmon_eV": 13.23, "interband_onset_eV": null, "reflectance_percent": {"450 nm": 42, "550 nm": 36, "633 nm": 40, "650 nm": 42}, "permittivity_at_633_nm": {"ε1": 2.4, "ε2": 9.7}, "dip_in_reflectance": {"wavelength_nm": 580, "reflectance_percent": 35}, "interband_ε2": {"0.5 eV": 14, "0.75 eV": 14, "1 eV": 16, "1.25 eV": 14, "1.5 eV": 13, "2 eV": 8.9, "3 eV": 11, "5 eV": 7.0}, "colour_CIELAB": {"L*": 67, "a*": 3, "b*": -6, "C*": 6}, "sunlight_absorbed_by_an_opaque_piece_percent": 57, "daylight_through_a_10_nm_film_percent": 40, "width_of_hyperbolic_range_eV": 0.0, "absorption_of_a_small_sphere_in_water_um2_per_um3": {"400 to 700 nm": 15, "700 to 1350 nm": 6.0}, "mean_interband_ε2_from_800_to_2500_nm": 14}, "ground_state": {"method": "r²SCAN", "program": "dft", "energy_above_hull_meV_per_atom": 23, "magnetic_order": "none"}, "notes_on_the_results": {"notes": ["The free electrons' plasma energy is 3.37 eV (4.1 along a, 2.4 along b and 3.3 along c). The plasmon is given for light polarised along a, where the crystal conducts best. That polarisation's ε₁ first rises through zero at 0.74 eV, but with an ε₂ of 28 that is too damped to count as a plasmon. The lowest zero that is sharp, or has little loss, is the plasmon at 13.23 eV.", "Up to 8 eV, the mean ε₂ of the transitions between bands has local peaks of 16 at 1.0 eV and 13 at 2.6 eV. For light polarised along a, the ε₂ of the transitions between bands is already over 1 at 0.3 eV, the lowest energy that is looked at, so no onset is given. A clear window, in which it stays under 1 just above the plasmon, is looked for only where the plasmon lies under 5 eV.", "At 633 nm, by axis, ε is −1.6 + 10i along a, 7.9 + 5.2i along b and 1.0 + 14i along c. Depending on the polarisation, it reflects 46% along a, 28% along b and 46% along c, a contrast of 18 points.", "Between 0.5 and 5 eV, a small sphere of it in water absorbs with its most prominent peak at 0.67 eV, where its cross-section for each volume is 9.4 μm² per μm³ and ε is −2.9 + 3.1i for the polarisation that absorbs most. By 5 eV that cross-section has risen further, to 63. The sphere's plasmon needs ε₁ near −3.5 and a small ε₂.", "From 2.96 eV to 6.71 eV, ε₁ is negative for one polarisation and positive for another, and that is the widest of several such stretches. But to count as hyperbolic it has to be larger in size than ε₂ in both, and no such range is 0.05 eV wide. Within that stretch it comes nearest at 4.40 eV, where ε is −3.2 + 7.2i along a, 4.4 + 6.4i along b and −1.7 + 7.0i along c.", "The remaining notes are on the crystal's structure and ground state.", "Another structure of this formula, one from Alexandria in space group Fmmm, lies 19 meV per atom below the crystal."]}, "run_times": {"this_property": ["r²SCAN single point with independent-particle optics (6 atoms, 450 k-points, 225-point k-mesh for the optics, 80 bands, k·p interpolation between the k-points): 47 s on 4 vCPUs (AMD EPYC)."]}}